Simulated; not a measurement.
{"formula": "BaPt2P", "space_group": "I4_1/amd", "property": "relaxed structure and formation energy", "method": {"name": "r²SCAN+rVV10", "program": "our DFT code"}, "notes": ["A learned potential took the relaxation's first steps, and DFT finished it. No distortion of lower symmetry was looked for, except any that an order of spins or orbitals brings, so the crystal may be unstable against one.", "The values with spin–orbit coupling rest on a further run, with no atom moved. All the others leave it out. In our tests on six compounds, our DFT code and VASP differed by 0.01 eV per atom on average in the coupling's effect on the formation energy.", "The hull is built from a list of measured and predicted phases of these elements, in the same method. Most of those were relaxed by a learned potential and then loosely by DFT, which in a few left the potential's cell as it was.", "In our tests the cohesive energies of 22 transition metals missed by 0.4 eV per atom on average, and a compound carries its elements' errors in proportion.", "The states at the Fermi level are averaged over about 0.1 eV.", "The formation energy is relative to bcc Ba, fcc Pt and black P (measured enthalpies usually start from red P or else from white P, which lies higher).", "Our list of phases has no other structure of this formula, so none was compared."], "values": {"formation_energy_eV_per_atom": -0.988, "energy_above_hull_meV_per_atom": 22, "cohesive_energy_eV_per_atom": 5.49, "band_gap_eV": 0.0, "states_at_fermi_level_per_eV_per_atom": 0.3, "unenhanced_sommerfeld_coefficient_mJ_per_K2_per_mol_of_atoms": 0.72, "density_g_per_cm3": 8.97, "volume_Å3_per_atom": 25.84, "magnetic_order": "none", "formation_energy_with_spin_orbit_eV_per_atom": -0.953, "band_gap_with_spin_orbit_eV": 0.0, "states_at_fermi_level_with_spin_orbit_per_eV_per_atom": 0.34, "dimensions_of_bonding": 3, "is_polar": false, "nearest_neighbours_Å": {"Pt–P": 2.3, "Ba–Pt": 3.48}, "neighbours": {"Ba": "8 Pt at 3.48 Å and 4 P at 3.69 Å", "Pt": "2 P at 2.30 Å (180° apart), 2 Pt at 2.61 Å and 4 Ba at 3.48 Å", "P": "4 Pt at 2.30 Å and 4 Ba at 3.69 Å"}, "lowest_mixture_of_other_formulas": [{"formula": "BaPtP", "space_group": "P2_13", "share_of_atoms": 0.469, "formation_energy_eV_per_atom": -1.254, "structure_is_from": "the Materials Project"}, {"formula": "Ba2Pt8P", "space_group": "Amm2", "share_of_atoms": 0.344, "formation_energy_eV_per_atom": -0.726, "structure_is_by_analogy": true}, {"formula": "BaPt3P2", "space_group": "C2/m", "share_of_atoms": 0.188, "formation_energy_eV_per_atom": -0.922, "structure_is_from": "Alexandria"}], "energy_above_that_mixture_meV_per_atom": 22}, "structure": {"origin_choice": 2, "cell": {"a": 5.219, "c": 15.178}, "sites": [["Ba", "4a", 0, 0.75, 0.125], ["Pt", "8d", 0, 0, 0.5], ["P", "4b", 0, 0.25, 0.375]], "relaxed_in": "r²SCAN+rVV10", "before_relaxation": {"source": "a calculated one from the Alexandria database", "space_group": "I4_1/amd", "origin_choice": 2, "cell": {"a": 5.298, "c": 15.28}, "sites": [["Ba", "4a", 0, 0.75, 0.125], ["Pt", "8d", 0, 0, 0.5], ["P", "4b", 0, 0.25, 0.375]]}}, "notes_on_the_results": {"notes": ["Through its 4 P, Ba shares edges with 4 Ba, and corners with 4 Ba (Ba–P–Ba 180°). That count leaves out Pt.", "The relaxed crystal is itself among the listed phases, one from Alexandria.", "No lower state came from starting with parallel spins."], "on_the_method": {"known_error": "On compounds with a large volume per atom in our tests, it missed measured formation enthalpies by 0.06 eV per atom and volumes by 1.7% on average. Its competing phases and elements may have used any of our builds. Put on one zero, their energies agreed within 0.13 meV per atom in nine of ten, but about one magnetic run in fifty ended in another state."}}, "run_times": {"relaxation_and_ground_state": ["The learned potential PET-MAD, first guess at the structure, which DFT may not use (8 atoms): 14 s on 4 vCPUs (AMD EPYC).", "Our DFT code, r²SCAN+rVV10 single point, 5 runs (8 atoms): from 8 s (147 k-points, light settings) to 17 s (512 k-points) on 4 vCPUs (AMD EPYC), summing to 55 s.", "Our DFT code, r²SCAN+rVV10 relaxation (8 atoms, 200 k-points, 5 steps): 8 s on 16 vCPUs (AMD EPYC).", "Our DFT code, r²SCAN+rVV10 single point with band energies (8 atoms, 243 k-points, bands at 111 k-points): 10 s on 16 vCPUs (AMD EPYC).", "Our DFT code, r²SCAN+rVV10 single point with density of states (8 atoms, 147 k-points, 1,176-point k-mesh for the density of states): 9 s on 16 vCPUs (AMD EPYC).", "Our DFT code, r²SCAN+rVV10+SOC single point with density of states (8 atoms, 147 k-points, 1,176-point k-mesh for the density of states): 22 s on 16 vCPUs (AMD EPYC).", "Together these used 18 vCPU-minutes."]}}